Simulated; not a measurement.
{"formula": "Sr2Ni4InGe3", "space_group": "P-4m2", "property": "orbital make-up of the electronic states", "method": {"name": "r²SCAN, with Löwdin's projections of the states", "program": "our DFT code", "known_error": "In our tests on 61 crystals, our DFT code and VASP agreed within 0.05 eV on a centre and 1 point on a share nine times in ten, but another choice of orbitals often changes a share by 10 to 60% of itself, and typically moves a centre by 0.1 eV, or by 0.3 for an early metal's d and 0.7 for a metal's p."}, "notes": ["Our DFT code projects the states on free atoms' orbitals, made orthogonal by Löwdin's method, and our own script averages over energy, so counts and shares are approximate.", "A shell's centre is the mean energy of the middle 80% of its filled states, over all its element's atoms, and its marks are the means around their 10% and 90% points. Its count includes its share of the bonds, so a formally empty shell has one too.", "Energies are from the Fermi level, and states are counted down to −12 eV, or −17 for In 5s, In 5p, Ge 4s and Ge 4p. A shell may have gaps between its marks, so its centre is a mean and needn't be a level. Weight in a distant band can pull a mark far out, and the centre too.", "Densities of states are of both spins, and are converged to about 5%, except beside narrow peaks and in dips. Those at the Fermi level are averaged over about 0.1 eV, so beside a steep edge they take in its tail.", "The rest of the states lies in shells that aren't named, such as most elements' outer s, or in no orbital, as between the atoms. Most metals' empty p shells aren't projected on, so their neighbours' counts and shares take in part of that weight.", "The empty d shell of Sr is projected on for the shares, and not for the counts.", "The d shell of Sr is wide enough to take in part of the neighbours' states, so its weight at the Fermi level can be too high.", "These states are calculated without spin–orbit coupling, which would split In 5p."], "values": {"filled_shells": {"Ni 3d": {"electrons_per_atom": 8.9, "centre_eV": -1.78, "lower_mark_eV": -3.0, "upper_mark_eV": -0.8}, "In 5s": {"electrons_per_atom": 1.3, "centre_eV": -5.78, "lower_mark_eV": -8.9, "upper_mark_eV": -2.0}, "In 5p": {"electrons_per_atom": 2.3, "centre_eV": -3.1, "lower_mark_eV": -8.6, "upper_mark_eV": -0.4}, "Ge 4s": {"electrons_per_atom": 1.6, "centre_eV": -8.78, "lower_mark_eV": -10.0, "upper_mark_eV": -4.3}, "Ge 4p": {"electrons_per_atom": 3.3, "centre_eV": -3.0, "lower_mark_eV": -5.0, "upper_mark_eV": -0.6}}, "states_at_the_fermi_level_per_eV_per_atom": 0.64, "mean_states_per_eV_per_atom_in_ranges_from_the_fermi_level": {"−1.5 to 0 eV": 0.97, "−0.3 to 0 eV": 0.7, "0 to 0.3 eV": 0.55, "0 to 1.5 eV": 0.43}, "shares_at_the_fermi_level_percent": {"Ni 3d": 43, "Ge 4p": 25, "Sr 4d": 15, "In 5p": 8, "Ge 4s": 2, "In 5s": 1, "the rest": 7}, "states_at_the_fermi_level_per_eV_per_atom_of_its_element": {"Sr 4d": 0.48, "Ni 3d": 0.68, "In 5s": 0.047, "In 5p": 0.49, "Ge 4s": 0.044, "Ge 4p": 0.53}}, "structure": {"cell": {"a": 4.262, "c": 9.925}, "sites": [["Sr", "2g", 0, 0.5, 0.2402], ["Ni", "1a", 0, 0, 0], ["Ni", "1b", 0.5, 0.5, 0], ["Ni", "2g", 0, 0.5, 0.6416], ["In", "1c", 0.5, 0.5, 0.5], ["Ge", "1d", 0, 0, 0.5], ["Ge", "2g", 0, 0.5, 0.886]], "relaxed_in": "r²SCAN", "starting_structure": "a calculated one from the Alexandria database"}, "ground_state": {"method": "r²SCAN", "program": "our DFT code", "energy_above_hull_meV_per_atom": 78, "magnetic_order": "none"}, "notes_on_the_results": {"notes": ["Within 1.5 eV of the Fermi level the density of states, per eV and atom and averaged over about 0.1 eV, is highest (4.37) at the lower end of that range. Within 1.5 eV of the Fermi level it is lowest (0.34) at the upper end of that range."]}, "run_times": {"this_property": ["Our DFT code, r²SCAN single point with density of states, 2 runs (10 atoms, 256 k-points, 1,792-point k-mesh for the density of states): 37 to 40 s each on 16 vCPUs (AMD EPYC).", "Of these, the runs added for the analysis of the shells (methods run: r²SCAN) used 9.9 vCPU-minutes.", "Of these, the runs added for the analysis of the Fermi level (methods run: r²SCAN) used 11 vCPU-minutes.", "A calculation may also rest on runs that weren't added for it."]}}